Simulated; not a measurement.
{"material": "amorphous Al₅₇Si₃₆Mg₇ oxide", "nominal_atomic_percent": {"Al": 21.55, "Mg": 2.65, "O": 62.19, "Si": 13.61}, "how_its_cells_were_made": "The learned potential PET-MAD-S 1.6 cooled 6 melts of about 102 atoms (starting temperature 3700 to 4300 K) at 81 to 94 K/ps, with its pressure corrected to DFT's, to 45% of their starting temperature, and then to 300 K in a few ps. VASP, in r²SCAN+rVV10 without spin, then relaxed each glass's atoms and volume at 0 K. Springs kept the hot anions from pairing. So fast a quench leaves more disorder than a real glass has, and the composition may really crystallise or unmix.", "cells": 6, "density": {"method": "The volume that VASP's r²SCAN+rVV10 gave after the learned potential's quench.", "known_error": "It was 4% from the measured density (root mean square) in 45 oxide glasses and dense films.", "g_per_cm3": 2.8}, "thermal_conductivity": {"method": "Calculated by the harmonic theory of Allen and Feldman, in r²SCAN+rVV10 without spin, by our plane-wave PAW DFT code. That relaxed each cell's atoms again at its volume, to 0.003 eV/Å, and found its force constants by perturbation theory, at 500 eV and Γ. They were interpolated to 4×4×4 wavevectors, with the long-ranged forces of the Born charges. A mode's diffusivity sums its couplings to the others by the heat flux, and we gave that sum's delta function a Gaussian's standard deviation of 1.4 to 1.5 meV, which is four spacings of the lower half of the modes. The modes have Bose–Einstein statistics, and the structure is frozen at every temperature. Anharmonicity, the long free paths of sound waves, any electrons' heat and a film's interfaces are left out.", "known_error": "It usually reads low, and it failed its check on films. For about 55 bulk oxide glasses at room temperature, it gave a median 0.8 of the measured value, and 0.65 to 1.1 for eight in ten. About a quarter of those were measured as diffusivities, which we multiplied by our own heat capacities. For 19 oxide and nitride films the median was 0.8 too, but that range was 0.5 to 1.6, and it predicted the changes between one laboratory's films no better than assuming none. In–Zn and In–Ga–Zn oxides read 0.45 to 0.75, and no oxide of Hf or Zr could be checked. Other temperatures are nearly unchecked, and the cold values can be much lower still, as Si₃N₄'s was at 100 K.", "numerical_tests": "In tests on three to fourteen oxide cells each, other k-points, a higher cutoff or HSE06 moved the value at 300 K by under 2%. Twice the atoms moved Al₂O₃'s by 2%, and SiO₂'s by −1 ± 8%. VASP's force constants, with our own sum, agreed within 3% in two cells.", "at_300_k_w_per_m_k": 1.15, "its_standard_error_over_the_cells": 0.03, "by_cell_at_300_k_w_per_m_k": {"1": 1.22, "2": 1.09, "3": 1.15, "4": 1.04, "5": 1.23, "6": 1.14}, "thermal_diffusivity_at_300_k_mm2_per_s": 0.528, "by_temperature_w_per_m_k": {"100 K": 0.495, "150 K": 0.741, "200 K": 0.92, "250 K": 1.05, "300 K": 1.15, "400 K": 1.27, "500 K": 1.35, "600 K": 1.39}}, "minimum_thermal_conductivity": {"method": "Cahill and Pohl's formula, for comparison, with the speeds of sound from Voigt's averages of VASP's r²SCAN+rVV10 elastic constants. For those a learned potential proposed how the ions follow a strain.", "known_error": "For about 75 oxides and nitrides, the value at 300 K was a median 1.0 times the measured one, and 0.7 to 1.6 for eight in ten. Such cells' Young's moduli average about a fifth under the measured ones, so the speeds are probably a tenth low.", "longitudinal_and_transverse_speeds_km_per_s": [6.89, 3.96], "at_300_k_w_per_m_k": 1.3, "at_high_temperature_w_per_m_k": 1.6}, "thermodynamics": {"method": "Our harmonic sums over the same r²SCAN+rVV10 modes of our DFT code, at constant volume.", "known_error": "They weren't checked against measurements. They leave out anharmonicity, expansion, the glass transition and the configurational entropy.", "heat_capacity_j_per_g_k": {"100 K": 0.248, "150 K": 0.415, "200 K": 0.558, "250 K": 0.677, "300 K": 0.774, "400 K": 0.913, "500 K": 1.0, "600 K": 1.06}, "vibrational_entropy_at_300_k_j_per_k_and_mole_of_atoms": 13.8, "zero_point_energy_mev_per_atom": 95.4}, "vibrations": {"method": "Our sums over the same harmonic r²SCAN+rVV10 modes and Allen–Feldman diffusivities of our DFT code, with the cells pooled. A participation ratio is 1 where all atoms share a mode's energy equally.", "known_error": "They weren't checked against measurements. In four cells of various glasses, VASP's wavenumbers agreed within about 5 cm⁻¹ (root mean square). So small a cell describes the lowest band poorly, and overstates a localised mode's participation ratio.", "columns": ["per cent of the modes", "their mean diffusivity in mm²/s", "per cent of the conductivity at 300 K", "their mean participation ratio at Γ", "per cent of the infrared intensity at Γ, by the Born charges of every cell"], "by_wavenumber_per_cm": {"0 to 100": [3.6, 1.073, 11.5, 0.42, 0.3], "100 to 200": [11.8, 0.727, 24.6, 0.48, 1.6], "200 to 300": [14.2, 0.605, 23.1, 0.48, 3.7], "300 to 400": [14.0, 0.518, 17.4, 0.48, 7.5], "400 to 500": [11.3, 0.414, 9.8, 0.46, 9.8], "500 to 600": [9.2, 0.338, 5.5, 0.39, 9.2], "600 to 700": [8.8, 0.308, 3.9, 0.33, 11.3], "700 to 800": [7.6, 0.248, 2.2, 0.27, 12.4], "800 to 900": [5.6, 0.185, 0.9, 0.15, 12.5], "900 to 1000": [4.9, 0.141, 0.5, 0.11, 9.8], "1000 to 1100": [5.5, 0.163, 0.4, 0.12, 12.8], "1100 to 1200": [3.1, 0.234, 0.3, 0.09, 8.3], "1200 to 1300": [0.5, 0.138, 0.0, 0.03, 0.7]}}, "dielectric_response": {"method": "Perturbation theory in r²SCAN+rVV10 by our DFT code, on a shifted 2×2×2 mesh, with the ions' part from the harmonic modes at Γ. One soft mode can dominate that part in a cell, so these are medians over every cell.", "known_error": "These weren't themselves checked against measurements. In 356 oxide cells both constants were a median 2% above those of a method in VASP, whose static constant erred by about 25% against measured oxides. That one was 1.6 to 1.8 times too high for five of nine films with much La or Zr, and only 0.4 to 0.6 of the four highest measured constants, those of Nb₂O₅, SrTa₂O₆, LaLuO₃ and a bismuth borate.", "electronic_dielectric_constant": 2.56, "static_dielectric_constant": 6.93, "mean_born_charges_e": {"Al": 2.74, "Mg": 2.07, "O": -1.73, "Si": 3.17}}, "run_times": ["r²SCAN+rVV10 relaxation, perturbation theory with a field and Allen–Feldman sums in our DFT code, 6 runs (100 to 103 atoms): 357 to 396 s each on 16 vCPUs (AMD EPYC)."]}